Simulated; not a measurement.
{"formula": "RbWSbO6", "space_group": "Ima2", "property": "orbital make-up of the electronic states", "method": {"name": "r²SCAN, with Löwdin's projections of the states", "program": "our DFT code", "known_error": "In our tests on 61 crystals, our DFT code and VASP agreed within 0.05 eV on a centre and 1 point on a share nine times in ten, but another choice of orbitals often changes a share by 10 to 60% of itself, and typically moves a centre by 0.1 eV, or by 0.3 for an early metal's d and 0.7 for a metal's p."}, "notes": ["Our DFT code projects the states on free atoms' orbitals, made orthogonal by Löwdin's method, and our own script averages over energy, so counts and shares are approximate.", "A shell's centre is the mean energy of the middle 80% of its filled states, over all its element's atoms, and its marks are the means around their 10% and 90% points. Its count includes its share of the bonds, so a formally empty shell has one too.", "What a shell has below the lowest energy that is counted, as in the 2s bands of N, O and F, is left out, so its count can be short.", "Energies are from the valence-band top, and states are counted down to −12 eV, or −17 for Rb 4p and Sb 5s. A shell may have gaps between its marks, so its centre is a mean and needn't be a level. Weight in a distant band can pull a mark far out, and the centre too.", "The shares of the highest filled and the lowest empty state are means over any states that are degenerate with them. Those within 0.3 eV can differ, since a flatter band nearby can outweigh that state.", "The rest of the states lies in shells that aren't named, such as most elements' outer s, or in no orbital, as between the atoms. Most metals' empty p shells aren't projected on, so their neighbours' counts and shares take in part of that weight.", "These states are calculated without spin–orbit coupling, which would split Rb 4p, Sb 5p and W 5d.", "The remaining notes are on the crystal's structure and ground state.", "In a wide-gap oxide of Ti, V, Nb, Ta, Mo or W, the gap in r²SCAN is typically 0 to 15% below the measured edge of absorption, by our tests."], "structure": {"cell": {"a": 7.186, "b": 10.182, "c": 7.456}, "sites": [["Rb", "4b", 0.25, 0.1349, 0], ["W", "4b", 0.25, 0.7401, 0.2355], ["Sb", "4a", 0, 0, 0.4554], ["O", "4b", 0.25, 0.0757, 0.4519], ["O", "4b", 0.25, 0.6835, 0.4611], ["O", "8c", 0.0634, 0.6273, 0.146], ["O", "8c", 0.0636, 0.6292, 0.7671]], "relaxed_in": "r²SCAN", "starting_structure": "a calculated one from the Materials Project"}, "values": {"filled_shells": {"Rb 4p": {"electrons_per_atom": 6.0, "centre_eV": -8.68, "lower_mark_eV": -8.8, "upper_mark_eV": -8.6}, "W 5d": {"electrons_per_atom": 3.1, "centre_eV": -4.23, "lower_mark_eV": -6.1, "upper_mark_eV": -2.2}, "Sb 5s": {"electrons_per_atom": 0.6, "centre_eV": -8.1, "lower_mark_eV": -9.0, "upper_mark_eV": -5.1}, "Sb 5p": {"electrons_per_atom": 1.0, "centre_eV": -4.73, "lower_mark_eV": -6.3, "upper_mark_eV": -2.1}, "O 2p": {"electrons_per_atom": 5.0, "centre_eV": -2.26, "lower_mark_eV": -5.5, "upper_mark_eV": -0.5}}, "shares_within_0.3_eV_of_the_valence_band_top_percent": {"O 2p": 97, "W 5d": 1, "the rest": 2}, "shares_within_0.3_eV_of_the_conduction_band_bottom_percent": {"W 5d": 47, "O 2p": 29, "Sb 5s": 14, "Sb 5p": 2, "the rest": 8}, "shares_of_the_highest_filled_state_percent": {"O 2p": 97, "W 5d": 1, "the rest": 1}, "shares_of_the_lowest_empty_state_percent": {"W 5d": 35, "O 2p": 32, "Sb 5s": 23, "the rest": 10}}, "ground_state": {"method": "r²SCAN", "program": "our DFT code", "energy_above_hull_meV_per_atom": 0, "magnetic_order": "none"}, "notes_on_the_results": {"notes": ["The highest energy at which Rb 4p holds most of the states is −8.58 eV, with no empty range between that and the next filled states."]}, "run_times": {"this_property": ["Our DFT code, r²SCAN single point with density of states (18 atoms, 5×5×5 k-mesh, 11×11×11 k-mesh for the density of states): 1.9 min on 16 vCPUs (Intel Xeon)."]}}